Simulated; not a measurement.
{"formula": "HfZr2Co2", "space_group": "P4/mbm", "property": "plasma frequency and Fermi velocity", "method": {"name": "r²SCAN", "program": "The DFT code and BoltzTraP2 26.3.1", "known_error": "In our tests on 28 metals, its plasma frequencies missed the measured ones by 13% in the median and were mostly too high, most of all in the magnets Fe and FeSn, at 1.7 and 2.6 times the measured."}, "notes": ["BoltzTraP2 interpolated the bands from 500 irreducible k-points. The sums over the Fermi surface are at 300 K, without spin–orbit coupling. The plasma frequency is Drude's, unscreened. All electrons are taken to have one mean free path λ, which isn't calculated. Correlations that make electrons heavier are left out.", "These are the figures of the magnetic order that is given, and can change much with that order.", "The remaining notes are on the crystal's structure and ground state.", "r²SCAN puts the magnetic metals Cr, Fe and Co too low in energy beside many of their compounds, so one that has been made can seem unstable, most of all where that element is among its competing phases.", "r²SCAN can give a metal moments that are too large, or that the real one lacks, and can choose the wrong order."], "values": {"plasma_frequency_eV": 2.63, "rms_fermi_velocity_1e5_m_per_s": 1.98, "resistivity_times_mean_free_path_1e-16_ohm_m2": 15.3, "lowest_plasma_frequency_eV": 2.06, "highest_plasma_frequency_eV": 3.51, "resistivity_times_mean_free_path_along_best_axis_1e-16_ohm_m2": 8.86, "resistivity_times_mean_free_path_along_worst_axis_1e-16_ohm_m2": 23.9}, "structure": {"cell": {"a": 7.295, "c": 3.291}, "sites": [["Hf", "2a", 0, 0, 0], ["Zr", "4h", 0.1635, 0.6635, 0.5], ["Co", "4g", 0.3686, 0.8686, 0]], "relaxed_in": "r²SCAN", "starting_structure": "a calculated one from the Alexandria database"}, "ground_state": {"method": "r²SCAN", "program": "dft", "energy_above_hull_meV_per_atom": 161, "magnetic_order": "antiferromagnetic"}, "notes_on_the_results": {"notes": ["The plasma frequency is 2.06 eV in the ab plane and 3.51 along c, with a root mean square of 2.63. On their own k-mesh, these sums have 1.19 states per eV and atom at the Fermi level.", "The resistivity times λ is 23.9 × 10⁻¹⁶ Ω m² in the ab plane and 8.86 along c, with a harmonic mean of 15.3."]}, "run_times": {"this_property": ["r²SCAN single point with band energies, 5 runs (10 atoms, 500 k-points, spin-polarised): from 31 s (bands at 320 k-points) to 78 s (bands at 500 k-points) on 16 vCPUs, summing to 4.2 min.", "BoltzTraP2, band interpolation and Boltzmann transport, 3 runs (10 atoms, 18 bands): from 5 s (84 irreducible k-points) to 6 s (500 irreducible k-points) on 4 vCPUs (Intel Xeon), summing to 16 s.", "Together these used 68 vCPU-minutes."]}}